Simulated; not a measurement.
{"formula": "Ag2Ga2Te3Se", "space_group": "C2", "property": "point defect", "of": {"defect": "F on Te's site", "site": ["Te", "2a", 0, 0.7118, 0]}, "method": {"name": "r²SCAN+rVV10 supercell at one k-point, searched from several starting structures in PBEsol, corrected for its size, and set against HSE06's band edges", "program": "VASP 6.6.1, with our DFT code for the band edges and the permittivity, and pydefect 0.10.1 for the correction", "known_error": "Twenty donors' levels were 0.15 eV from measured ones on average, but the seven deeper than 0.1 eV were 0.4 off and the worst 1.4; formation energies were 0.5 eV off for Schottky and Frenkel pairs, nearly all in halides, and a like calculation of neutral oxygen vacancies was 0.8 eV off."}, "notes": ["F₂ is taken as no richer than at 1000 K and 1 bar, and all else is at 0 K.", "Only the nearest neighbours are listed, so longer bonds may be left out.", "The remaining notes are on the crystal's structure and ground state.", "r²SCAN+rVV10 puts Cu's and Ag's filled d levels too high, so such a compound's gap is typically 0.6 to 1.1 eV too narrow, and can close.", "With spin–orbit coupling a gap in r²SCAN+rVV10 is usually too narrow, so it needn't be nearer the real one than the gap without."], "caution": "Some of these results are doubtful; see the notes after them.", "structure": {"cell": {"a": 13.197, "b": 6.291, "c": 6.198, "beta": 117.02}, "sites": [["Ag", "4c", 0.1179, 0, 0.857], ["Ga", "4c", 0.1218, 0.4778, 0.3822], ["Te", "2a", 0, 0.7118, 0], ["Te", "4c", 0.2499, 0.7345, 0.7341], ["Se", "2b", 0, 0.2663, 0.5]], "relaxed_in": "r²SCAN+rVV10", "starting_structure": "a calculated one from the Open Quantum Materials Database"}, "values": {"host_band_gap_eV": 1.26, "stable_charges": [1, -1], "transition_levels": [{"charges": "+1/-1", "above_valence_band_eV": 0.74, "below_conduction_band_eV": 0.52}], "formation_energy_with_fermi_level_at_valence_band_top_eV": {"+1": 1.18, "0": 2.26, "-1": 2.67}, "formation_energy_with_fermi_level_in_mid_gap_eV": 1.81, "growth_for_these_energies": {"favours_the_defect": "most", "chemical_potentials_from_elements_at_0_K_eV": {"F": -3.69, "Te": -0.24}, "in_equilibrium_with": ["the phases into which the crystal would decompose, in its place", "elemental Ag", "solid Ag₂Te from the Materials Project", "solid AgGaTe₂ from the Materials Project", "solid GaF₃ from the Materials Project"]}, "capture_of_a_carrier": {"charge_before": 0, "captures": "electron", "zero_phonon_line_eV": 0.85, "relaxation_energy_eV": 0.93, "mean_phonon_energy_meV": 18, "huang_rhys_factor": 51.8, "classical_barrier_to_nonradiative_capture_eV": 0.0, "emission_peak_if_radiative_eV": null, "emission_width_at_300_K_eV": null}}, "ground_state": {"method": "r²SCAN+rVV10", "program": "our DFT code", "energy_above_hull_meV_per_atom": 9, "magnetic_order": "none"}, "notes_on_the_results": {"notes": ["Charges from +1 to −1 were calculated, in a supercell of 48 atoms whose images lie 11.6 Å apart. There, at one mean-value k-point, away from Γ, VASP relaxed ten defect structures with PBEsol, and then, with r²SCAN+rVV10, the best at each charge that the defect held. A relaxation stops, often at its first step in the second functional, once it is predicted to gain under 4 meV more in the first or 8 meV in the second, and that gain is counted. One that runs out of steps may have up to 50 meV left. The size correction (after Kumagai and Oba) uses a static permittivity of 11.6 to 12.0 by axis. Of two sites it is on the one that is lowest at a charge of +1, by 0.12 eV in PBEsol. Its other charges were started only there, and on another site its levels may differ.", "Aligned by the mean electrostatic potential, HSE06's valence-band top lies 0.28 eV below r²SCAN+rVV10's, and its conduction-band bottom 0.23 eV above r²SCAN+rVV10's, whose gap is 0.75 eV with the supercell's settings. These values leave out spin–orbit coupling, which narrows the ground state's gap by 0.14 eV. Unless it is said below, a deep level stays put while those edges move, so its depth changes by that edge's shift.", "The level (+1/−1) takes more than one electron at once (negative U), and there the charge 0 lies 0.33 eV higher.", "At a charge of +1, it has 2 Ga at 2.01 Å, where Te had 2 Ga at 2.63 Å and 2 Ag at 2.78 Å (of which 2 Ag are now 4.15 Å away), and lies 1.1 Å off the site. At a charge of −1, it has 2 Ga at 1.84 to 2.62 Å, where Te had 2 Ga at 2.63 Å and 2 Ag at 2.78 Å (of which 2 Ag are now 3.17 to 3.38 Å away), and lies 1.1 Å off the site, and one Ga atom has moved 1.2 Å towards the defect's site.", "These energies put the crystal 9 meV per atom above its competing phases of other formulas, which is within the functional's error, so it is taken as level with them, which narrows the chemical potentials' range or fixes them.", "At a charge of 0 the defect can capture an electron from the conduction-band bottom, which frees 0.85 eV. The atoms then move, by 12.5 amu^½ Å in mass-weighted distance, and give 0.93 eV to phonons, which is more than that, so it gives off no light. Of that relaxation, 0.04 eV is the correction for the cell's size, mostly for the ions' polarisation beyond it. The motion and its forces are only those within the cell. By the forces that set off that motion, the phonons' mean energy is 18 meV, and so the Huang–Rhys factor is 52. The two states' parabolas cross 0.00 eV up, which is the classical barrier to capture without light. Any error in HSE06's gap passes into these energies. This capture is at the level (0/−1), 0.41 eV above the valence-band top and 0.85 eV below the conduction-band bottom. That isn't among the levels above, since the state at a charge of 0 misses being stable by 0.33 eV where it comes nearest. In that state, with one unpaired electron and 54% of the atoms' spin on one Ga and one Te, it has 2 Ga at 1.90 to 2.15 Å, where Te had 2 Ga at 2.63 Å and 2 Ag at 2.78 Å (of which 2 Ag are now 3.80 to 3.86 Å away), and lies 1.0 Å off the site. Stiff modes rule the phonons' mean energy, so the Huang–Rhys factor is a lower bound. In our tests in GaN, this method's emission peaks were 0.15 to 0.9 eV too low."]}, "run_times": {"this_property": ["Our DFT code, r²SCAN single point, 2 runs (8 atoms): 12 s (48 k-points) and 27 s (180 k-points) on 4 vCPUs (AMD EPYC).", "Our DFT code, r²SCAN single point with band energies (8 atoms, 120 k-points, bands at 157 k-points): 16 s on 16 vCPUs (AMD EPYC).", "Our DFT code, r²SCAN single point with band energies, 2 runs (8 atoms): 22 s (120 k-points, bands at 5 k-points) and 23 s (75 k-points, bands at 4 k-points) on 4 vCPUs (AMD EPYC).", "Our DFT code, HSE06 single point with band energies (8 atoms, 75 k-points, bands at 1 k-point): 2.2 min on 16 vCPUs (AMD EPYC).", "Our DFT code, HSE06 single point (8 atoms, 75 k-points): 2.1 min on 16 vCPUs (AMD EPYC).", "Our DFT code, r²SCAN DFPT Γ-point phonons, permittivity and Born charges with their ground state (8 atoms, 180 k-points, further k-points of its own for the field's response): 4.6 min on 16 vCPUs (AMD EPYC).", "pydefect, finite-size charge corrections, 12 runs: 1 to 3 s each on 4 vCPUs (AMD EPYC), summing to 28 s.", "Its runs, timed or not, include those on the perfect crystal, and any on an element, but not those behind its hull of competing phases."]}}